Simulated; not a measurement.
{"formula": "KRe7O17(PO4)2", "space_group": "Cm", "property": "relaxed structure and formation energy", "method": {"name": "r²SCAN", "program": "dft", "known_error": "On oxides and halides in our tests, it missed measured formation enthalpies by 0.07 eV per atom and volumes by 1% on average. Its competing phases and elements may have used any of our builds. Put on one zero, their energies agreed within 0.13 meV per atom in nine of ten, but about one magnetic run in fifty ended in another state."}, "notes": ["A learned potential took the relaxation's first steps, and DFT finished it. No distortion of lower symmetry was looked for, except any that an order of spins or orbitals brings, so the crystal may be unstable against one.", "The values with spin–orbit coupling rest on a further run, with no atom moved and the spins started along c. All the others leave it out.", "The hull is built from a list of measured and predicted phases of these elements, in the same method. Most of those were relaxed by a learned potential and then loosely by DFT, which in a few left the potential's cell as it was.", "In our tests the cohesive energies of 22 transition metals missed by 0.4 eV per atom on average, and a compound carries its elements' errors in proportion.", "The states at the Fermi level are averaged over about 0.1 eV.", "A label such as Re1 counts that element's sites, in the structure's order.", "The formation energy is relative to bcc K, hcp Re, black P (measured enthalpies usually start from red P or else from white P, which lies higher) and O₂ molecules.", "Our list of phases has no other structure of this formula, so none was compared.", "Without a U, r²SCAN can turn an insulating oxide or halide with moments into a metal.", "r²SCAN can give a metal moments that are too large, or that the real one lacks, and can choose the wrong order."], "caution": "Some of these results are doubtful; see the notes after them.", "structure": {"cell": {"a": 26.804, "b": 5.305, "c": 6.578, "beta": 96.47}, "sites": [["K", "2a", -0.002, 0, -0.0045], ["Re", "2a", 0.0852, 0, 0.5643], ["Re", "2a", 0.1959, 0, 0.9561], ["Re", "2a", 0.3084, 0, 0.3448], ["Re", "2a", 0.4197, 0, 0.7335], ["Re", "2a", 0.6391, 0, 0.2619], ["Re", "2a", 0.7521, 0, 0.6499], ["Re", "2a", 0.8647, 0, 0.0391], ["P", "2a", 0.545, 0, 0.8541], ["P", "2a", 0.9604, 0, 0.4487], ["O", "2a", 0.0156, 0, 0.4001], ["O", "2a", 0.1399, 0, 0.7513], ["O", "2a", 0.2519, 0, 0.1512], ["O", "2a", 0.3651, 0, 0.5469], ["O", "2a", 0.4894, 0, 0.901], ["O", "2a", 0.5751, 0, 0.0641], ["O", "2a", 0.6939, 0, 0.4591], ["O", "2a", 0.8107, 0, 0.8405], ["O", "2a", 0.9285, 0, 0.2424], ["O", "4b", 0.0542, 0.2597, 0.7379], ["O", "4b", 0.1074, 0.2491, 0.4091], ["O", "4b", 0.1654, 0.2506, 0.1068], ["O", "4b", 0.2244, 0.2504, 0.8054], ["O", "4b", 0.2801, 0.2503, 0.4959], ["O", "4b", 0.3383, 0.2508, 0.1923], ["O", "4b", 0.3975, 0.2496, 0.8921], ["O", "4b", 0.4514, 0.2639, 0.5711]], "relaxed_in": "r²SCAN", "before_relaxation": {"source": "a guess, made by putting other elements into another crystal's structure, and relaxing or resizing it with learned potentials", "space_group": "Cm", "cell": {"a": 26.831, "b": 5.301, "c": 6.583, "beta": 96.58}, "sites": [["K", "2a", 0, 0, 0], ["Re", "2a", 0.0851, 0, 0.5636], ["Re", "2a", 0.1959, 0, 0.9562], ["Re", "2a", 0.3086, 0, 0.3455], ["Re", "2a", 0.4198, 0, 0.734], ["Re", "2a", 0.6389, 0, 0.261], ["Re", "2a", 0.7521, 0, 0.6499], ["Re", "2a", 0.865, 0, 0.0392], ["P", "2a", 0.5448, 0, 0.8527], ["P", "2a", 0.9605, 0, 0.4499], ["O", "2a", 0.016, 0, 0.4031], ["O", "2a", 0.1399, 0, 0.7516], ["O", "2a", 0.252, 0, 0.151], ["O", "2a", 0.3648, 0, 0.548], ["O", "2a", 0.4893, 0, 0.8994], ["O", "2a", 0.5748, 0, 0.0637], ["O", "2a", 0.6942, 0, 0.4579], ["O", "2a", 0.8101, 0, 0.8417], ["O", "2a", 0.9293, 0, 0.2413], ["O", "4b", 0.0541, 0.2594, 0.737], ["O", "4b", 0.1075, 0.2497, 0.408], ["O", "4b", 0.1653, 0.2505, 0.105], ["O", "4b", 0.2245, 0.2508, 0.8059], ["O", "4b", 0.2799, 0.2508, 0.4952], ["O", "4b", 0.3387, 0.2507, 0.1945], ["O", "4b", 0.3974, 0.2502, 0.8932], ["O", "4b", 0.4515, 0.2632, 0.5713]]}}, "values": {"formation_energy_eV_per_atom": -1.905, "energy_above_hull_meV_per_atom": 8, "cohesive_energy_eV_per_atom": 5.66, "band_gap_eV": 0.0, "states_at_fermi_level_per_eV_per_atom": 0.26, "unenhanced_sommerfeld_coefficient_mJ_per_K2_per_mol_of_atoms": 0.62, "density_g_per_cm3": 6.45, "volume_Å3_per_atom": 13.28, "magnetic_order": "antiferromagnetic", "kind_of_order_is_decided_in_this_method": false, "net_moment_μB_per_formula_unit": 0.0, "formation_energy_with_spin_orbit_eV_per_atom": -1.896, "band_gap_with_spin_orbit_eV": 0.0, "states_at_fermi_level_with_spin_orbit_per_eV_per_atom": 0.25, "dimensions_of_bonding": 3, "is_polar": true, "nearest_neighbours_Å": {"P–O": 1.52, "Re–O": 1.8, "K–O": 2.6}, "neighbours": {"K": "12 O at 2.60 to 3.36 Å [3 more O at 3.99 to 4.00 Å]", "Re1, Re4, Re5 and Re7": "6 O at 1.80 to 2.06 Å [ReO₆ octahedron, uneven bonds, angles 83 to 96°]", "Re2, Re3 and Re6": "6 O at 1.86 to 1.90 Å [ReO₆ octahedron]", "P1 and P2": "4 O at 1.52 to 1.55 Å", "O1, O9 and O10": "1 P at 1.52 to 1.55 Å, 1 Re at 2.03 to 2.05 Å (P–O–Re 137 to 162°) and 1 K at 2.60 to 2.76 Å", "O2, O3, O4, O7, O8, O11, O12, O13, O14 and O15": "2 Re at 1.80 to 1.90 Å (173 to 180° apart)", "O5": "1 P at 1.55 Å, 1 Re at 2.06 Å (P–O–Re 137°) and 2 K at 2.73 Å", "O6": "1 P at 1.52 Å, 1 Re at 2.03 Å (P–O–Re 155°) and 2 K at 3.36 Å", "O16": "2 Re at 1.83 and 1.91 Å (172° apart) and 1 K at 3.01 Å", "O17": "1 P at 1.52 Å, 1 Re at 2.01 Å (P–O–Re 163°) and 1 K at 3.18 Å"}, "shortest_distances_of_other_pairs_Å": {"K–P": 3.12, "K–Re": 3.62, "Re–Re": 3.7}, "lowest_mixture_of_other_formulas": [{"formula": "KRe8O16(PO4)4", "space_group": "Cm", "share_of_atoms": 0.643, "formation_energy_eV_per_atom": -1.964, "structure_is_by_analogy": true}, {"formula": "ReO3", "space_group": "Pm-3m", "share_of_atoms": 0.229, "formation_energy_eV_per_atom": -1.765, "structure_is_from": "the Materials Project"}, {"formula": "KReO4", "space_group": "I4_1/a", "share_of_atoms": 0.086, "formation_energy_eV_per_atom": -2.054, "structure_is_from": "the Materials Project"}, {"formula": "ReO2", "space_group": "Pbcn", "share_of_atoms": 0.043, "formation_energy_eV_per_atom": -1.644, "structure_is_from": "the Materials Project"}], "energy_above_that_mixture_meV_per_atom": 8}, "notes_on_the_results": {"notes": ["Through its 6 O, each Re shares corners with 3 to 6 Re (Re–O–Re 172 to 180°) and 0 to 3 P. Through its 4 O, each P shares corners with 4 Re. That count leaves out K.", "The relaxed crystal is itself among the listed phases, one built by analogy with a form of KW₇P₂O₂₅.", "The magnetic order is undecided, since the lowest states are too close to rank with confidence.", "Spin–orbit coupling takes its largest spin moment from 0.18 to 0.11 μB."]}, "run_times": {"relaxation_and_ground_state": ["The learned potential PET-MAD, first guess at the structure, which DFT may not use (35 atoms): 16 s on 4 vCPUs (Intel Xeon).", "r²SCAN single point, 20 runs: from 7 s (35 atoms, 64 k-points, light settings) to 2.8 min (70 atoms, 40 k-points, spin-polarised, light settings) on 16 vCPUs, summing to 26 min.", "r²SCAN relaxation, 9 runs: from 30 s (35 atoms, 100 k-points, 5 steps) to 17 min (35 atoms, 240 k-points, spin-polarised, 6 steps) on 16 vCPUs, summing to 57 min.", "r²SCAN single point with band energies (70 atoms, 120 k-points, bands at 108 k-points, spin-polarised): 3.8 min on 16 vCPUs (AMD EPYC).", "r²SCAN single point with density of states (70 atoms, 36 k-points, 288-point k-mesh for the density of states, spin-polarised): 2.3 min on 16 vCPUs (AMD EPYC).", "r²SCAN+SOC single point with density of states (70 atoms, 36 k-points, 288-point k-mesh for the density of states): 14 min on 16 vCPUs (Intel Xeon).", "Together these used 27 vCPU-hours."]}}